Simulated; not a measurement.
{"title": "HBr breaking its H–Br bond, on bare Pd(111)", "sort": "an etchant's dissociation", "process": "chemical etching, by neutral molecules or atoms in a vacuum, with no ions, light or solvent", "equation": "the surface + HBr(g) → Br (on 3 Pd) + H (on 3 Pd)", "notation": "A star marks an atom that is bound to the rest of the solid, a dot a dangling bond, and (g) one molecule or atom in the gas.", "surface": "bare Pd(111).", "molecules": ["HBr, hydrogen bromide"], "series": [{"series": "A molecule breaks one of its bonds on a bare surface (the surface: bare Pd(111))", "what_changes": "the etchant", "here": "HBr"}, {"series": "A molecule breaks one of its bonds on a bare surface (the etchant: HBr)", "what_changes": "the surface and its site", "here": "bare Pd(111)"}], "method": {"slab": "The slab was cut from the bulk crystal, with 4 atomic layers. The lowest 2 are held at the bulk's places. For this record DFT relaxed all but the 32 held atoms of the slab's 64 (Pd₆₄), in a periodic cell of 11.00 by 11.00 Å at 120° (1.05 nm²) that is 22.5 Å high.", "dft": "Plane-wave PAW DFT, with a cutoff of 510 eV (around which the plane waves fade out), a 3×3 mesh of k-points shifted from Γ by 0.5 and 0.5 of a step, Gaussian smearing of 0.2 eV and a dipole correction. Each gas is one molecule in a box, at the same cutoff. Structures were converged on r²SCAN+rVV10's own forces, to 0.03 eV/Å unless a doubt says otherwise, by our optimiser, in which a learned potential only chooses the next point. Each energy is then a single point with a search for lower electronic states, magnetic ones included. That search keeps the metal's magnetic order.", "search": "Paths were searched with the potential PET-MAD (PET-MAD-S 1.6, learned from r²SCAN without spin), with D3(BJ) added. From 1 choice of reacting atoms it relaxed 80 poses with the bonds half made, tried to climb from 12 of them to saddles, and drove the bonds from 10 other starts, and found 10 paths, repeats included. One of the lowest paths was then tried in DFT. A lower path, or another reaction altogether, may exist. Any barrier between the gas and the path's start wasn't searched for in DFT. Beside those counts, a second search from 31 new starts, with another learned potential, offered DFT no further path. The lowest product was sought from poses of the whole gas, and then by 399 relaxations in another learned potential, with the fragments set down at random sites or as in like cases' products. DFT relaxed 4 of the forms that those searches gave. The times that are listed leave out those searches' runs on the potentials.", "zero_point_terms": "They are harmonic, from the vibrations of 4 atoms at and around the reacting bonds, with all the others held."}, "known_errors": ["This sort of step hasn't been checked against measurements. Where 17 saddles from the same search were set against experiments, mostly for small molecules on silicon and metals, r²SCAN+rVV10's energy from the gas was off by 0.38 eV on average (70% of their mean size), and too low in 16. In a related check of 14 measured bonds of H, O, Cl and I atoms to metals, r²SCAN+rVV10 overbound by a mean 12% (28% in the four with a halogen), where RPBE erred by 5%.", "In a random 44 steps with a whole barrier, a harder search from another seed moved that by a mean 0.04 eV (3%), and lowered no highest saddle by over 0.05 eV, but in two it found only a barrier 0.3 or 0.5 eV (5 or 48%) higher. Of eight with a partial or stray path, it lowered one by 1.05 eV (75% of those barriers' mean). Of 11 with no barrier, it gave a saddle in one. ", "Energies are electronic ones, extrapolated to no smearing, with no zero-point, thermal or entropy terms and no spin–orbit coupling. They hold for this slab and coverage, and the slab's size wasn't varied for this case."], "doubts": ["Some of these results are doubtful; see the notes after them."], "reacting_bonds": {"mechanism_searched": "One H–Br bond parts. The halves were drawn towards open atoms of the surface, but are free to end anywhere, or to part further.", "site_and_mechanism": "with Br drawn to Pd and H to Pd", "bonds_to_break": ["Br65–H66"], "pairs_that_the_search_drew_together": ["Pd49–Br65", "Pd50–H66"]}, "outcome": "No barrier was found along this path. DFT followed it downhill to the reacted state. It starts 0.24 eV below the reactants apart, with the gas's nearest atom 3.3 Å from one of the surface's. The lowest product found is another form of Br (on 3 Pd) + H (on 3 Pd).", "values": [{"quantity": "barrier from the path's start to its end", "definition": "No saddle was found, in r²SCAN+rVV10. The other methods didn't test that.", "eV": {"r²SCAN+rVV10": 0.0}}, {"quantity": "reaction energy", "definition": "The energy of the path's end less that of the reactants apart. It's negative where the step releases energy. The product is the minimum in which this path ends, and may not be the lowest.", "eV": {"r²SCAN+rVV10": -2.14, "rev-vdW-DF2": -1.85, "RPBE": -1.08}, "zero_point_term_to_add_eV": {"r²SCAN+rVV10": 0.03}}, {"quantity": "reaction energy to the lowest product found", "definition": "The energy of the same bond's splitting, to the lowest product of a separate search over sites and conformers, which a learned potential proposed and DFT relaxed. No path to that product was calculated. This case's series take this value. In it Br65 is bonded to Pd63, Pd52 and Pd64; H66 is bonded to Pd61, Pd62 and Pd50.", "eV": {"r²SCAN+rVV10": -2.24, "rev-vdW-DF2": -1.94, "RPBE": -1.17}}], "notes": ["In rev-vdW-DF2 the atoms' moments differ much from r²SCAN+rVV10's in the surface before the step and the path's end.", "In RPBE the atoms' moments differ much from r²SCAN+rVV10's in the surface before the step and the path's end."], "states": {"about": "All of these are r²SCAN+rVV10's, unless a key names another method. An atom's number is its place in the cell, and a bonded neighbour is any atom within about 1.3 times the sum of the covalent radii, which at a saddle can be a mere contact. Energies count from the surface before the step, with any arriving gas far away. Stiff vibrations are the harmonic ones above 1300 cm⁻¹, of the atoms around the reacting bonds alone. Atoms' moments are Hirshfeld's. Where a molecule has no bound empty level, its LUMO is a state of its box. A d band's centre is taken from 10 eV below the Fermi level to 5 eV above. The dipole is the whole cell's, and is positive where its positive end is on top.", "in_order": [{"state": "the surface before the step", "is": "a minimum", "bonded_neighbours_Å": {"Pd49": "9 Pd at 2.75 to 2.76", "Pd50": "9 Pd at 2.75 to 2.76"}, "bader_charges_e": {"Pd49": -0.04, "Pd50": -0.04}, "moments_muB": {"cell": 25.02, "Pd49": 0.33, "Pd50": 0.33}, "work_function_eV": 5.27, "d_band_centres_from_the_fermi_level_eV": {"Pd49": -1.94, "Pd50": -1.94}, "cell's_moment_by_method_muB": {"r²SCAN+rVV10": 25.0, "rev-vdW-DF2": 0.0, "RPBE": 0.0}, "dipole_e_Å": 0.0}, {"state": "the arriving gas", "is": "a molecule of HBr", "lengths_Å": {"Br65–H66": 1.42}, "stiff_vibrations_per_cm": [2637], "bonded_neighbours_Å": {"Br65": "H66 1.42", "H66": "Br65 1.42"}, "bader_charges_e": {"Br65": -0.13, "H66": 0.13}, "homo_lumo_gap_eV": {"r²SCAN+rVV10": 6.8}}, {"state": "the path's start", "is": "no minimum, but the point from which DFT's free relaxation began, as the potential's search placed it", "energy_eV": -0.24, "lengths_Å": {"Br65–H66": 1.42, "Pd49–Br65": 3.97, "Pd50–H66": 3.33}}, {"state": "the path's end", "is": "a minimum", "energy_eV": -2.14, "lengths_Å": {"Br65–H66": 3.25, "Pd49–Br65": 2.64, "Pd50–H66": 1.75}, "bonded_neighbours_Å": {"Pd49": "H66 1.81, Br65 2.64, 9 Pd at 2.74 to 2.87", "Pd50": "H66 1.75, 9 Pd at 2.68 to 2.82", "Br65": "Pd52 2.51, Pd53 2.55, Pd49 2.64", "H66": "Pd50 1.75, Pd54 1.79, Pd49 1.81"}, "bader_charges_e": {"Pd49": 0.09, "Pd50": 0.01, "Br65": -0.28, "H66": -0.1, "sum over the atoms from the gas": -0.38}, "moments_muB": {"cell": 24.25, "Pd49": 0.21, "Pd50": 0.22, "Br65": 0.08, "H66": 0.0}, "work_function_eV": 5.31, "dipole_e_Å": -0.02, "other_bonds_since_the_reactants": "Pd49–H66, Pd52–Br65, Pd53–Br65 and Pd54–H66 formed"}]}, "structures": {"about": "Positions in Å of the reacting groups and the atoms that hold them, with the vacuum along +z. The minima and saddles are r²SCAN+rVV10's. The slab is periodic in its plane, so two bonded atoms may be printed a cell apart.", "the path's start": "Pd49 0.00 6.35 12.76; Pd50 -1.37 8.73 12.74; Pd52 1.38 3.97 12.73; Pd53 2.75 6.35 12.73; Pd54 1.38 8.73 12.74; Br65 -0.11 6.89 16.68; H66 -0.78 7.86 15.89", "the path's end": "Pd49 -0.04 6.35 12.80; Pd50 -1.42 8.77 12.75; Pd52 1.38 3.88 12.73; Pd53 2.83 6.38 12.76; Pd54 1.40 8.77 12.75; Br65 1.51 5.41 14.72; H66 -0.03 8.01 13.52"}, "notes_on_the_results": {"doubts": ["r²SCAN+rVV10 makes this slab magnetic, which is probably an artefact of the functional, and an adsorbate that quenches its moments pays for that."]}, "run_times": ["search for the step's paths with the learned potential PET-MAD and D3(BJ) (66 atoms): 496 s on 16 vCPUs (AMD EPYC).", "starts for a second search with the learned potential PET-MAD and D3(BJ) (66 atoms): 241 s on 8 vCPUs (AMD EPYC).", "searches for saddles and their ends with a learned potential, and not DFT (66 atoms): 11 s on one shared H100.", "r²SCAN+rVV10 relaxation, with the learned potential PET-MAD choosing the steps, 5 runs (64 to 66 atoms): 689 to 855 s each on 16 vCPUs (AMD EPYC 9755, Intel Xeon, Intel Xeon 6975P-C).", "r²SCAN+rVV10 single point, with a search for lower electronic states, 7 runs (64 to 66 atoms): 305 to 706 s each on 16 vCPUs (AMD EPYC, AMD EPYC 9755, Intel Xeon, Intel Xeon 6975P-C, Intel Xeon Platinum 8488C).", "r²SCAN+rVV10 relaxation of a molecule in the DFT code, with the learned potential PET-MAD choosing the steps (2 atoms): 11 s on 8 vCPUs (AMD EPYC).", "r²SCAN+rVV10 single point of a molecule in the DFT code, with a search for lower electronic states (2 atoms): 13 s on 8 vCPUs (AMD EPYC).", "r²SCAN+rVV10 search for saddles and their ends in the DFT code, with the learned potential PET-MAD choosing the steps (66 atoms): 2,596 s on 16 vCPUs (Intel Xeon).", "rev-vdW-DF2 single point, with a search for lower electronic states, 3 runs (64 to 66 atoms): 141 to 465 s each on 16 vCPUs (AMD EPYC, AMD EPYC 9755, Intel Xeon).", "RPBE single point, with a search for lower electronic states, 3 runs (64 to 66 atoms): 237 to 390 s each on 16 vCPUs (AMD EPYC, AMD EPYC 9755, Intel Xeon).", "rev-vdW-DF2 single point of a molecule in the DFT code, with a search for lower electronic states (2 atoms): 11 s on 8 vCPUs (AMD EPYC).", "RPBE single point of a molecule in the DFT code, with a search for lower electronic states (2 atoms): 6 s on 8 vCPUs (AMD EPYC).", "r²SCAN+rVV10 force constants by finite differences in the DFT code, 2 runs (64 to 66 atoms): 1,028 to 1,515 s each on 16 vCPUs (AMD EPYC, Intel Xeon).", "r²SCAN+rVV10 force constants by finite differences in the DFT code (2 atoms): 19 s on 8 vCPUs (AMD EPYC)."]}